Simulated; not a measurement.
{"compound": "Co2Sn2(Me)6(C2)(CO)6", "formula": "C14H18Co2O6Sn2", "g_per_mol": 637.6, "ligands_with_charges_guessed_from_their_bond_lengths": {"Me": "[CH3-], bound by 1 C", "C2": "[C-]#[C-], bound by 2 C to 4 metal atoms", "CO": "[C-]#[O+], bound by 1 C"}, "crystal": "The start is a measured structure (at 293 K, Zachwieja et al., 2001, doi:10.1107/S1600536801016154; COD 2200793). As it's used here, it's in P-1 and is made of molecules, with 2 C14H18Co2O6Sn2 in a primitive cell.", "method": "Plane-wave PAW DFT in VASP 6.6.1, at 520 eV, without spin–orbit coupling. rev-vdW-DF2 relaxed the crystal, with its cell and in its starting symmetry unless a mode at Γ proved clearly unstable, and the free molecule. r²SCAN-D4, r²SCAN+rVV10 and, in all but the dearest crystals, PBE0-D4 are single points on those structures. The compound is taken to stay this crystal and to evaporate whole: melting, other crystal forms, the loss of a ligand and decomposition weren't calculated, so a value doesn't show that it can be sublimed. Each molecule is in a cube that keeps it over 9 Å from its images, with a dipole correction. The crystal's k-mesh is 2×2×2 for its energies, in a primitive cell of 8.6×9.8×12.9 Å. PBE0's exact exchange is cut off at 7 Å in both phases. No larger or smaller molecule was tried in the vapour. Its vibrations weren't calculated, so it has no vapour pressure, and the crystal's stability is untested.", "known_errors": ["In a check against measurements, rev-vdW-DF2 met our marks for enthalpies and temperatures, but missed our mark for changes between like compounds. They're mostly halides, carbonyls, cyclopentadienyls and β-diketonates, with no amide or alkoxide. Some vibrations, single points and gases' shapes were redone after its first scores.", "On 69 measured crystals the enthalpy's mean error was 13% in rev-vdW-DF2, 13% in r²SCAN-D4, 19% in r²SCAN+rVV10 and 11% in PBE0-D4, with biases of +8%, +3%, +17% and +3%. Part of that is the measurements', as two of one compound differ by 13% on average, in the 39 that have several. In rev-vdW-DF2 the change between 92 like pairs was off by 14 kJ/mol (81% of its mean size), with the right sign in 40 of the 53 changes of 10 kJ/mol or more.", "On 29, the kelvins at which a measured pressure is reached were off by 8%, 12%, 8% and 12%, in that order of methods, and the pressures by a mean 1.0, 1.6, 1.0 and 1.7 powers of ten. For the 16 metal-organics, hypothetical packings included, log10 of the calculated pressure over the measured one averaged +1.2, +1.9, +0.1 and +2.4, and 9 M(acac)3's entropies of sublimation were 12 to 20% too high, which r²SCAN+rVV10's high enthalpies offset.", "Hypothetical packings were off by 24% in 25 enthalpies and 15% in 6 temperatures, in rev-vdW-DF2. The worst temperature, ZrBr4's, was off by -44%.", "A second DFT program, our DFT code, repeated 44 early crystals' static energies on the same structures. It differed by a mean 1.5% in r²SCAN+rVV10, but was always lower in rev-vdW-DF2: by 4 to 7% for compounds with carbon, and by up to 18% for halides.", "In small crystals, 680 eV (six tested) or finer grids (five) moved the static energies by 0.6% at most. Another 3 Å on the least vacuum and the mesh's least repeat (eleven) moved them by up to 0.3%, or 2% in SbI3. A larger cell for the vibrations moved six crystals' entropies by up to 1.6%, and their lowest optical modes by up to 7%, but in 39 whose first cell had forces of over 0.04 eV/Å it moved the entropy by up to 6%, and in 17 of those a low mode by 10 to 58%. ", "For a random 30 early molecules of over 35 atoms, a longer search of the gas's shapes, from another seed, gained at most 0.6 kJ/mol (0.3% of the static energy). "], "spin": {"net_unpaired_electrons": "0", "about": "The lowest that was found in r²SCAN, for the molecule in its starting shape. It's held in both phases, with the crystal's molecules parallel. The others may differ in a metal's own spin, and so needn't be a ladder of couplings.", "others_in_kJ_per_mol_above_it": {"2": 157, "4": 472, "6": 770, "8": 1134, "10": 1497}}, "sublimation": [{"change": "Co2Sn2(Me)6(C2)(CO)6, crystal → Co2Sn2(Me)6(C2)(CO)6, gas", "static_energy_kJ_per_mol": {"rev-vdW-DF2": 122.7, "r²SCAN-D4": 117.3, "r²SCAN+rVV10": 136.0, "PBE0-D4": 114.9, "range": "21.1 kJ/mol, 17% of their mean size"}, "enthalpy_at_298_K_kJ_per_mol_guessed_as_2RT_less": {"rev-vdW-DF2": 117.8, "r²SCAN-D4": 112.4, "r²SCAN+rVV10": 131.0, "PBE0-D4": 110.0, "range": "21.0 kJ/mol, 18% of their mean size"}}], "parts_of_the_first_static_energy_kJ_per_mol": {"parting_the_rigid_molecules_in_rev-vdW-DF2": 132.4, "their_relaxing_in_the_gas_in_rev-vdW-DF2": -9.7, "the_D4_term_of_r²SCAN-D4": 76.3, "the_D4_term_of_PBE0-D4": 132.5}, "in_rev-vdW-DF2": {"mean_bonds_Å": {"measured": {"Co–C": 1.881, "Sn–C": 2.129, "Co to Co (bridged, and perhaps no bond)": 2.504}, "relaxed_crystal": {"Co–C": 1.869, "Sn–C": 2.161, "Co to Co (bridged, and perhaps no bond)": 2.488}, "gas": {"Co–C": 1.866, "Sn–C": 2.157, "Co to Co (bridged, and perhaps no bond)": 2.479}}, "crystal": {"density_g_per_cm3": 2.071, "short_contacts_between_molecules_Å": {"O···H": 2.5, "C···H": 2.85, "O···C": 3.28, "Sn···O": 3.86}, "space_group": "P-1", "hall_symbol": "-P 1", "cell_Å_and_degrees": [8.56, 9.791, 12.913, 89.495, 88.139, 70.964], "fractional_sites": "Sn 0.2138 0.5584 0.7470; Sn 0.5361 0.0496 0.7868; Co 0.0690 0.2412 0.8295; Co 0.1445 0.2202 0.6412; O 0.0353 0.9556 0.8708; O 0.1377 0.3133 0.0382; O 0.7267 0.4368 0.8122; O 0.1399 0.9242 0.6081; O 0.3845 0.2159 0.4750; O 0.8493 0.4372 0.5574; C 0.0526 0.0663 0.8521; C 0.1098 0.2844 0.9552; C 0.8629 0.3618 0.8176; C 0.1399 0.0411 0.6227; C 0.2874 0.2197 0.5408; C 0.9630 0.3509 0.5920; C 0.4016 0.5555 0.6304; C 0.2859 0.5885 0.9022; C 0.9671 0.6928 0.7096; C 0.6866 0.0905 0.6602; C 0.6046 0.1148 0.9336; C 0.5057 0.8396 0.7868; C 0.2062 0.3398 0.7481; C 0.2936 0.2005 0.7611; H 0.5200 0.5386 0.6675; H 0.3655 0.6586 0.5885; H 0.4138 0.4678 0.5752; H 0.4215 0.5548 0.9039; H 0.2404 0.5228 0.9571; H 0.2334 0.7028 0.9244; H 0.8804 0.6322 0.7216; H 0.9658 0.7278 0.6285; H 0.9299 0.7879 0.7605; H 0.6489 0.0575 0.5866; H 0.8171 0.0291 0.6718; H 0.6700 0.2067 0.6574; H 0.6369 0.2139 0.9225; H 0.7113 0.0293 0.9641; H 0.4996 0.1367 0.9892; H 0.3907 0.8463 0.8299; H 0.6101 0.7597 0.8240; H 0.4992 0.8061 0.7066"}, "gas": {"Co2Sn2(Me)6(C2)(CO)6": {"search": "The learned potential OrbMol-v2 relaxed 40 shaken starts, with any groups turned, and no other isomer tried. DFT relaxed the shape that it has in the crystal's start, and the potential's lowest. The second ended lower, by 0.6 kJ/mol.", "ligand_atoms_at_bonding_distance": "Sn has 4 C (×2); Co has 5 C (×2)", "dipole_D": 4.52, "structure_Å": "Sn -1.422 -1.578 -1.776; Sn 2.765 0.079 0.132; Co -0.666 1.686 0.011; Co -0.702 -0.160 1.664; O 0.910 3.761 1.402; O -0.237 2.465 -2.766; O -3.539 2.295 0.242; O 0.123 1.518 3.941; O 0.450 -2.702 2.506; O -3.582 -0.778 1.870; C 0.267 2.944 0.888; C -0.410 2.176 -1.655; C -2.410 2.046 0.154; C -0.198 0.864 3.039; C -0.024 -1.691 2.186; C -2.460 -0.497 1.797; C -0.190 -1.393 -3.546; C -3.433 -0.863 -2.072; C -1.347 -3.559 -0.915; C 3.238 -2.009 -0.186; C 3.347 1.327 -1.534; C 3.468 0.824 2.029; C -0.527 -0.282 -0.319; C 0.622 0.176 0.202; H -0.203 -0.353 -3.899; H -0.566 -2.049 -4.343; H 0.843 -1.680 -3.305; H -3.406 0.165 -2.459; H -3.974 -0.872 -1.116; H -3.961 -1.503 -2.791; H -1.960 -3.585 -0.004; H -0.309 -3.811 -0.657; H -1.732 -4.298 -1.629; H 2.855 -2.606 0.652; H 4.325 -2.146 -0.259; H 2.770 -2.353 -1.118; H 4.434 1.282 -1.680; H 3.052 2.366 -1.334; H 2.846 0.980 -2.448; H 3.101 1.847 2.185; H 4.566 0.828 2.050; H 3.096 0.180 2.838"}}}, "run_times": ["r²SCAN single point on a molecule, to choose its spin, in VASP, 7 runs (42 atoms): 109 to 337 s each on 16 vCPUs (AMD EPYC, Intel Xeon).", "rev-vdW-DF2 relaxation of a crystal and its cell in VASP (84 atoms): 5,657 s on 16 vCPUs (AMD EPYC).", "single points on a crystal, up to r²SCAN+rVV10, in VASP (84 atoms): 1,327 s on 16 vCPUs (AMD EPYC).", "single points on a crystal, up to PBE0, in VASP (84 atoms): 5,659 s on 32 vCPUs (AMD EPYC).", "rev-vdW-DF2 single point on a molecule in its crystal's shape, in VASP (42 atoms): 304 s on 16 vCPUs (AMD EPYC).", "a search of a molecule's shapes, with the learned potential OrbMol-v2 (42 atoms): 142 s on 8 vCPUs (Intel Xeon).", "rev-vdW-DF2 relaxation of a molecule in VASP, 2 runs (42 atoms): 2,343 to 2,984 s each on 16 vCPUs (AMD EPYC).", "single points on a molecule, up to r²SCAN+rVV10, in VASP (42 atoms): 586 s on 16 vCPUs (AMD EPYC).", "single points on a molecule, up to PBE0, in VASP (42 atoms): 539 s on 16 vCPUs (AMD EPYC)."]}